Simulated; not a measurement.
{"formula": "SrZn3Al2", "space_group": "Cmcm", "property": "plasma frequency and Fermi velocity", "method": {"name": "r²SCAN", "program": "The DFT code and BoltzTraP2 26.3.1", "known_error": "In our tests on 28 metals, its plasma frequencies missed the measured ones by 13% in the median and were mostly too high, most of all in the magnets Fe and FeSn, at 1.7 and 2.6 times the measured."}, "notes": ["BoltzTraP2 interpolated the bands from 1053 irreducible k-points. The sums over the Fermi surface are at 300 K, without spin–orbit coupling. The plasma frequency is Drude's, unscreened. All electrons are taken to have one mean free path λ, which isn't calculated. Correlations that make electrons heavier are left out."], "structure": {"cell": {"a": 10.245, "b": 8.33, "c": 5.492}, "sites": [["Sr", "4c", 0, 0.175, 0.25], ["Zn", "4c", 0, 0.5721, 0.25], ["Zn", "8g", 0.1737, 0.7832, 0.25], ["Al", "8e", 0.2888, 0, 0]], "relaxed_in": "r²SCAN", "starting_structure": "a calculated one from the Alexandria database"}, "values": {"plasma_frequency_eV": 4.07, "rms_fermi_velocity_1e5_m_per_s": 7.43, "resistivity_times_mean_free_path_1e-16_ohm_m2": 23.0, "lowest_plasma_frequency_eV": 2.65, "highest_plasma_frequency_eV": 4.94, "resistivity_times_mean_free_path_along_best_axis_1e-16_ohm_m2": 15.8, "resistivity_times_mean_free_path_along_worst_axis_1e-16_ohm_m2": 48.0}, "ground_state": {"method": "r²SCAN", "program": "dft", "energy_above_hull_meV_per_atom": 60, "magnetic_order": "none"}, "notes_on_the_results": {"notes": ["The plasma frequency is 4.94 eV along c, 4.28 along b and 2.65 along a, with a root mean square of 4.07. On their own k-mesh, these sums have 0.22 states per eV and atom at the Fermi level.", "The resistivity times λ is 15.8 × 10⁻¹⁶ Ω m² along c, 21.5 along b and 48.0 along a, with a harmonic mean of 23.0."]}, "run_times": {"this_property": ["r²SCAN single point with band energies, 7 runs (12 atoms, 192 k-points): from 7 s (bands at 58 k-points) to 30 s (bands at 1,053 k-points) on 16 vCPUs (AMD EPYC), summing to 1.7 min.", "BoltzTraP2, band interpolation and Boltzmann transport, 4 runs (12 atoms, 7 bands): from 7 s (58 irreducible k-points) to 14 s (1,053 irreducible k-points) on 4 vCPUs (AMD EPYC), summing to 37 s.", "Together these used 30 vCPU-minutes."]}}